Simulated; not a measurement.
{"formula": "MgScGaS4", "space_group": "Pnma", "property": "core-level binding energy in X-ray photoemission", "of": {"line": "Sc 2p3/2"}, "method": {"name": "HSE06 without the valence electrons' spin–orbit coupling, with a core electron taken out of one atom in a supercell of 56 atoms, and the valence electrons relaxed (ΔSCF)", "program": "dft", "known_error": "In our tests without moments, this calculation in HSE06 missed 25 measured lines of B to Ti by 0.45 eV on average, mostly on the low side."}, "notes": ["The hole leaves the supercell charged. The DFT code adds 0.33 eV for its periodic images, with the electrons' permittivity of 5.1 to 6.1 that it gives in r²SCAN.", "Counted from the valence band's top, an energy tells as much of that top as of the atom's charge, and a spectrum that is counted from the Fermi level would lie higher.", "The energies are the calculation's own, with no measured line to set their scale. In the supercell, the DFT code's search for a lower state of the electrons was off. Satellites, vibrations and surfaces are left out.", "The remaining notes are on the crystal's structure and ground state.", "The gap in r²SCAN is typically 20 to 30% too narrow, by our tests."], "structure": {"cell": {"a": 12.864, "b": 7.454, "c": 6.085}, "sites": [["Mg", "4c", 0.234, 0.25, 0.4941], ["Sc", "4a", 0, 0, 0], ["Ga", "4c", 0.4098, 0.25, 0.9093], ["S", "4c", 0.0731, 0.25, 0.7494], ["S", "4c", 0.4095, 0.25, 0.2781], ["S", "8d", 0.1657, 0.5101, 0.2437]], "relaxed_in": "r²SCAN", "starting_structure": "a calculated one from the Open Quantum Materials Database"}, "values": {"binding_energy_from_the_valence_band_top_eV": 399.14, "counted_from": "the valence band's top"}, "ground_state": {"method": "r²SCAN", "program": "dft", "energy_above_hull_meV_per_atom": 0, "magnetic_order": "none"}, "notes_on_the_results": {"notes": ["The same calculation in plain r²SCAN gives 401.78 eV. Part of that difference is the core's own, and alike in all of the element's crystals."]}, "run_times": {"this_property": ["HSE06 single point (28 atoms, 8 k-points): 25 s on 16 vCPUs (AMD EPYC).", "r²SCAN DFPT permittivity and Born charges with their ground state (28 atoms, 36 k-points, further k-points of its own for the field's response): 69 s on 16 vCPUs (AMD EPYC).", "pydefect, image-charge correction: 1 s on 4 vCPUs (AMD EPYC).", "HSE06 ΔSCF core-level binding energy from a ground state and a spin-polarised core-hole run (56 atoms, 4 k-points): 20 min on 32 vCPUs (AMD EPYC).", "r²SCAN single point (28 atoms, 8 k-points): 15 s on 4 vCPUs (AMD EPYC).", "r²SCAN ΔSCF core-level binding energy from a ground state and a spin-polarised core-hole run (56 atoms, 4 k-points): 49 s on 16 vCPUs (AMD EPYC).", "Together these used 12 vCPU-hours."]}}